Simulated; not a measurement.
{"formula": "Ti5RuIr4", "space_group": "P4/mmm", "property": "relaxed structure and formation energy", "method": {"name": "r²SCAN", "program": "dft", "known_error": "On alloys and other crystals with few anions or none in our tests, it missed measured formation enthalpies by 0.05 eV per atom and volumes by 1.5% on average. Its competing phases and elements may have used any of our builds. Put on one zero, their energies agreed within 0.13 meV per atom in nine of ten, but about one magnetic run in fifty ended in another state."}, "notes": ["A learned potential took the relaxation's first steps, and DFT finished it. No distortion of lower symmetry was looked for, except any that an order of spins or orbitals brings, so the crystal may be unstable against one.", "The values with spin–orbit coupling rest on a further run, with no atom moved. All the others leave it out.", "The hull is built from a list of measured and predicted phases of these elements, in the same method. Most of those were relaxed by a learned potential and then loosely by DFT, which in a few left the potential's cell as it was.", "In our tests the cohesive energies of 22 transition metals missed by 0.4 eV per atom on average, and a compound carries its elements' errors in proportion.", "The states at the Fermi level are averaged over about 0.1 eV.", "A label such as Ti1 counts that element's sites, in the structure's order.", "The formation energy is relative to ω-Ti (lower in r²SCAN than its usual form), hcp Ru and fcc Ir.", "Our list of phases has no other structure of this formula, so none was compared."], "caution": "Some of these results are doubtful; see the notes after them.", "structure": {"cell": {"a": 3.162, "c": 14.829}, "sites": [["Ti", "1a", 0, 0, 0], ["Ti", "2g", 0, 0, 0.1993], ["Ti", "2g", 0, 0, 0.4002], ["Ru", "1d", 0.5, 0.5, 0.5], ["Ir", "2h", 0.5, 0.5, 0.0994], ["Ir", "2h", 0.5, 0.5, 0.2986]], "relaxed_in": "r²SCAN", "before_relaxation": {"source": "a calculated one from the Alexandria database", "space_group": "P4/mmm", "cell": {"a": 3.182, "c": 14.867}, "sites": [["Ti", "1a", 0, 0, 0], ["Ti", "2g", 0, 0, 0.1994], ["Ti", "2g", 0, 0, 0.4001], ["Ru", "1d", 0.5, 0.5, 0.5], ["Ir", "2h", 0.5, 0.5, 0.0994], ["Ir", "2h", 0.5, 0.5, 0.2987]]}}, "values": {"formation_energy_eV_per_atom": -0.859, "energy_above_hull_meV_per_atom": 76, "cohesive_energy_eV_per_atom": 6.68, "band_gap_eV": 0.0, "states_at_fermi_level_per_eV_per_atom": 0.91, "unenhanced_sommerfeld_coefficient_mJ_per_K2_per_mol_of_atoms": 2.15, "density_g_per_cm3": 12.42, "volume_Å3_per_atom": 14.83, "magnetic_order": "none", "formation_energy_with_spin_orbit_eV_per_atom": -0.855, "band_gap_with_spin_orbit_eV": 0.0, "states_at_fermi_level_with_spin_orbit_per_eV_per_atom": 0.91, "dimensions_of_bonding": 3, "is_polar": false, "nearest_neighbours_Å": {"Ti–Ir": 2.68, "Ti–Ru": 2.68}, "neighbours": {"Ti1": "8 Ir at 2.68 Å and 6 Ti (2 at 2.96 and 4 at 3.16 Å)", "Ti2": "8 Ir at 2.68 Å and 6 Ti (1 at 2.96, 1 at 2.98 and 4 at 3.16 Å)", "Ti3": "4 Ru at 2.68 Å, 4 Ir at 2.70 Å and 6 Ti (1 at 2.96, 1 at 2.98 and 4 at 3.16 Å)", "Ru": "8 Ti at 2.68 Å, 2 Ir at 2.99 Å and 4 Ru at 3.16 Å", "Ir1": "8 Ti at 2.68 Å and 6 Ir (2 at 2.95 and 4 at 3.16 Å)", "Ir2": "8 Ti (4 at 2.68 and 4 at 2.70 Å), 5 Ir (1 at 2.95 and 4 at 3.16 Å) and 1 Ru at 2.99 Å"}, "lowest_mixture_of_other_formulas": [{"formula": "TiIr", "space_group": "Cmmm", "share_of_atoms": 0.76, "formation_energy_eV_per_atom": -0.957, "structure_is_from": "OQMD"}, {"formula": "Ti6Ru5Ir", "space_group": "Immm", "share_of_atoms": 0.24, "formation_energy_eV_per_atom": -0.865, "structure_is_from": "Alexandria"}], "energy_above_that_mixture_meV_per_atom": 76}, "notes_on_the_results": {"notes": ["In a separate calculation of its elastic constants at 0 K, a strain lowered the structure's energy, so it came out mechanically unstable. These values are for it undistorted.", "No lower state came from starting with parallel or opposed spins."]}, "run_times": {"relaxation_and_ground_state": ["The learned potential PET-MAD, first guess at the structure, which DFT may not use (10 atoms): 9 s on 4 vCPUs (Intel Xeon).", "r²SCAN single point, 16 runs (10 atoms): from 10 s (256 k-points, light settings) to 33 s (256 k-points, spin-polarised, light settings) on 4 vCPUs (AMD EPYC), summing to 5.4 min.", "r²SCAN single point, 4 runs (20 atoms, 128 k-points, spin-polarised, light settings): 14 to 19 s each on 16 vCPUs (AMD EPYC), summing to 65 s.", "r²SCAN relaxation, 2 runs (10 atoms): 9 s (288 k-points, 6 steps) and 16 s (576 k-points, 5 steps) on 16 vCPUs (AMD EPYC).", "r²SCAN single point with band energies (10 atoms, 324 k-points, bands at 162 k-points): 8 s on 16 vCPUs (AMD EPYC).", "r²SCAN single point with density of states (10 atoms, 162 k-points, 1,296-point k-mesh for the density of states): 16 s on 4 vCPUs (AMD EPYC).", "r²SCAN+SOC single point with density of states (10 atoms, 162 k-points, 1,296-point k-mesh for the density of states): 23 s on 16 vCPUs (AMD EPYC).", "Together these used 56 vCPU-minutes."]}}